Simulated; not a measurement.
{"formula": "Tl2CdMnF6", "space_group": "Fm-3m", "property": "relaxed structure and formation energy", "method": {"name": "r²SCAN+U (U = 1.7 eV on Mn)", "program": "our DFT code", "known_error": "On oxides and halides with a U in our tests, it missed measured formation enthalpies by 0.03 eV per atom and volumes by 1% on average. Its competing phases and elements may have used any of our builds. Put on one zero, their energies agreed within 0.13 meV per atom in nine of ten, but about one magnetic run in fifty ended in another state."}, "notes": ["A learned potential took the relaxation's first steps, and DFT finished it. No distortion of lower symmetry was looked for, except any that an order of spins or orbitals brings, so the crystal may be unstable against one.", "The values with spin–orbit coupling rest on a further run, with no atom moved and the spins started along c. All the others leave it out. In our tests on six compounds, our DFT code and VASP differed by 0.01 eV per atom on average in the coupling's effect on the formation energy.", "The hull is built from a list of measured and predicted phases of these elements, in the same method. Most of those were relaxed by a learned potential and then loosely by DFT, which in a few left the potential's cell as it was.", "The energies of the metals with a U, and of O₂, F₂ and Cl₂, each have a shift that is fitted to measured formation enthalpies.", "In our tests on fluorides of Cr and Co, the method favoured the metal's higher valence by about 0.2 eV per metal atom, which bears on the energy above the hull.", "The formation energy is relative to hcp Tl, hcp Cd, Mn's fitted energy and F₂'s fitted energy.", "Our list of phases has no other structure of this formula, so none was compared.", "Its gap is called direct or indirect in the zone of the magnetic cell, which is twice as large as the crystal's primitive cell and folds its bands.", "In our tests on five chlorides and bromides, the gap in r²SCAN with a U was up to 1.5 eV too narrow. We have tested no fluoride, whose gap may be several eV too narrow.", "With spin–orbit coupling a gap in r²SCAN+U is usually too narrow, so it needn't be nearer the real one than the gap without.", "r²SCAN+U can choose the wrong magnetic order, or give one to a crystal that really has none."], "structure": {"cell": {"a": 8.646}, "sites": [["Tl", "8c", 0.25, 0.25, 0.25], ["Cd", "4a", 0, 0, 0], ["Mn", "4b", 0.5, 0.5, 0.5], ["F", "24e", 0.2567, 0, 0]], "relaxed_in": "r²SCAN+U (U = 1.7 eV on Mn)", "before_relaxation": {"source": "a calculated one from the Alexandria database", "space_group": "Fm-3m", "cell": {"a": 8.797}, "sites": [["Tl", "8c", 0.25, 0.25, 0.25], ["Cd", "4a", 0, 0, 0], ["Mn", "4b", 0.5, 0.5, 0.5], ["F", "24e", 0.257, 0, 0]]}}, "values": {"formation_energy_eV_per_atom": -2.426, "energy_above_hull_meV_per_atom": 0, "band_gap_eV": 2.45, "gap_is_direct": false, "least_direct_gap_eV": 2.55, "density_g_per_cm3": 7.09, "volume_Å3_per_atom": 16.16, "magnetic_order": "antiferromagnetic", "kind_of_order_is_decided_in_this_method": true, "net_moment_μB_per_formula_unit": 0.0, "formation_energy_with_spin_orbit_eV_per_atom": -2.385, "band_gap_with_spin_orbit_eV": 2.28, "dimensions_of_bonding": 3, "is_polar": false, "nearest_neighbours_Å": {"Mn–F": 2.1, "Cd–F": 2.22, "Tl–F": 3.06}, "neighbours": {"Tl": "12 F at 3.06 Å [TlF₁₂ cuboctahedron]", "Cd": "6 F at 2.22 Å [CdF₆ octahedron]", "Mn": "6 F at 2.10 Å [MnF₆ octahedron]", "F": "1 Mn at 2.10 Å, 1 Cd at 2.22 Å (Mn–F–Cd 180°) and 4 Tl at 3.06 Å"}, "shortest_distances_of_other_pairs_Å": {"Tl–Cd": 3.74, "Tl–Mn": 3.74}, "lowest_mixture_of_other_formulas": [{"formula": "TlCdF3", "space_group": "Pbam", "share_of_atoms": 0.5, "formation_energy_eV_per_atom": -2.272, "structure_is_from": "the Materials Project"}, {"formula": "TlMnF3", "space_group": "Pm-3m", "share_of_atoms": 0.5, "formation_energy_eV_per_atom": -2.581, "structure_is_from": "the Materials Project"}], "energy_above_that_mixture_meV_per_atom": 0}, "notes_on_the_results": {"notes": ["Through its 12 F, Tl shares faces with 6 Tl, 4 Cd and 4 Mn, and corners with 12 Tl. Through its 6 F, Cd shares faces with 8 Tl, and corners with 6 Mn. Through its 6 F, Mn shares faces with 8 Tl, and corners with 6 Cd.", "Occupations of the d shells' natural orbitals, out of 1 for each spin, with U = 1.7 eV on Mn: Mn, majority 1.00 × 3, 0.99 × 2 and minority 0.07 × 2, 0.02 × 3."]}, "run_times": {"relaxation_and_ground_state": ["The learned potential PET-OMat, first guess at the structure, which DFT may not use (10 atoms): 12 s on 4 vCPUs (AMD EPYC).", "Our DFT code, r²SCAN+U single point, 4 runs (spin-polarised): from 7 s (10 atoms, 4×4×4 k-mesh, light settings) to 14 s (20 atoms, 32 k-points, light settings) on 4 vCPUs (Intel Xeon), summing to 43 s.", "Our DFT code, r²SCAN+U relaxation (10 atoms, 4×4×4 k-mesh, spin-polarised, 5 steps): 17 s on 4 vCPUs (Intel Xeon).", "Our DFT code, r²SCAN+U relaxation, 2 runs (spin-polarised): 9 s (10 atoms, 6×6×6 k-mesh, 2 steps) and 12 s (20 atoms, 108 k-points, 3 steps) on 16 vCPUs (Intel Xeon).", "Our DFT code, r²SCAN+U single point with band energies, 2 runs (20 atoms, 108 k-points, spin-polarised): 13 s (bands at 15 k-points) and 18 s (bands at 42 k-points) on 16 vCPUs (Intel Xeon).", "Our DFT code, r²SCAN+U single point with band energies (20 atoms, 36 k-points, bands at 9 k-points, spin-polarised): 22 s on 4 vCPUs (Intel Xeon).", "Our DFT code, r²SCAN+U+SOC single point with band energies, 2 runs (20 atoms, 36 k-points): 24 s (with a search for the band edges over many further k-points) and 27 s (bands at 9 k-points) on 16 vCPUs (Intel Xeon).", "Together these used 34 vCPU-minutes."]}}